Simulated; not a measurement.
{"formula": "Li5Cu3Ni2O10", "space_group": "P-1", "property": "relaxed structure and formation energy", "method": {"name": "r²SCAN+U (U = 2.4 eV on Ni)", "program": "dft", "known_error": "On oxides and halides with a U in our tests, it missed measured formation enthalpies by 0.03 eV per atom and volumes by 1% on average. Its competing phases and elements may have used any of our builds. Put on one zero, their energies agreed within 0.13 meV per atom in nine of ten, but about one magnetic run in fifty ended in another state."}, "notes": ["A learned potential took the relaxation's first steps, and DFT finished it. No distortion of lower symmetry was looked for, except any that an order of spins or orbitals brings, so the crystal may be unstable against one.", "The hull is built from a list of measured and predicted phases of these elements, in the same method. Most of those were relaxed by a learned potential and then loosely by DFT, which in a few left the potential's cell as it was.", "The energies of the metals with a U, and of O₂, F₂ and Cl₂, each have a shift that is fitted to measured formation enthalpies.", "A label such as Li1 counts that element's sites, in the structure's order.", "The formation energy is relative to bcc Li, fcc Cu, Ni's fitted energy and O₂'s fitted energy.", "Our list of phases has no other structure of this formula, so none was compared.", "r²SCAN binds monovalent Cu in oxides too weakly against divalent Cu and the metal, by about 0.1 eV for each Cu atom in our test against measurement. So it makes Cu₂O unstable against CuO and Cu, though the real one is stable.", "r²SCAN+U can choose the wrong magnetic order, or give one to a crystal that really has none."], "caution": "Some of these results are doubtful; see the notes after them.", "structure": {"cell": {"a": 4.969, "b": 5.079, "c": 7.472, "alpha": 107.55, "beta": 102.75, "gamma": 101.52}, "sites": [["Li", "1a", 0, 0, 0], ["Li", "2i", 0.1087, 0.2187, 0.7174], ["Li", "2i", 0.2919, 0.5961, 0.0941], ["Cu", "1f", 0.5, 0, 0.5], ["Cu", "2i", 0.1949, 0.392, 0.3962], ["Ni", "2i", 0.4001, 0.8124, 0.8062], ["O", "2i", 0.065, 0.6173, 0.8402], ["O", "2i", 0.1705, 0.8116, 0.5677], ["O", "2i", 0.2821, 1.006, 0.26], ["O", "2i", 0.3712, 0.175, 0.9569], ["O", "2i", 0.4423, 0.4521, 0.6614]], "relaxed_in": "r²SCAN+U (U = 2.4 eV on Ni)", "before_relaxation": {"source": "a calculated one from the Alexandria database", "space_group": "P-1", "cell": {"a": 4.999, "b": 5.271, "c": 7.539, "alpha": 105.03, "beta": 103.25, "gamma": 103.99}, "sites": [["Li", "1a", 0, 0, 0], ["Li", "2i", 0.1005, 0.2218, 0.7153], ["Li", "2i", 0.2951, 0.5964, 0.1001], ["Cu", "1f", 0.5, 0, 0.5], ["Cu", "2i", 0.1965, 0.3833, 0.3958], ["Ni", "2i", 0.3978, 0.8266, 0.8076], ["O", "2i", 0.0545, 0.6205, 0.8365], ["O", "2i", 0.1564, 0.835, 0.5775], ["O", "2i", 0.288, 0.9714, 0.2519], ["O", "2i", 0.3703, 0.1714, 0.9582], ["O", "2i", 0.4411, 0.4784, 0.6617]]}}, "values": {"formation_energy_eV_per_atom": -1.367, "energy_above_hull_meV_per_atom": 51, "band_gap_eV": 0.0, "states_at_fermi_level_per_eV_per_atom": 0.28, "unenhanced_sommerfeld_coefficient_mJ_per_K2_per_mol_of_atoms": 0.65, "density_g_per_cm3": 4.97, "volume_Å3_per_atom": 8.4, "magnetic_order": "antiferromagnetic", "kind_of_order_is_decided_in_this_method": true, "net_moment_μB_per_formula_unit": 0.0, "dimensions_of_bonding": 3, "is_polar": false, "nearest_neighbours_Å": {"Ni–O": 1.86, "Cu–O": 1.89, "Li–O": 2.02}, "neighbours": {"Li1": "6 O (2 at 2.02, 2 at 2.08 and 2 at 2.12 Å) [LiO₆ octahedron, angles 82 to 98°]", "Li2 and Li3": "6 O at 2.02 to 2.23 Å [LiO₆ octahedron, uneven bonds, angles 78 to 101°]", "Cu1": "6 O (2 at 1.89, 2 at 1.97 and 2 at 2.36 Å) [CuO₆ octahedron, uneven bonds, angles 84 to 96°]", "Cu2": "6 O at 1.93 to 2.17 Å [CuO₆ octahedron, uneven bonds, angles 79 to 96°]", "Ni": "6 O at 1.86 to 1.90 Å [NiO₆ octahedron, angles 85 to 94°]", "O1": "1 Ni at 1.87 Å, 1 Cu at 1.93 Å and 4 Li (2 at 2.03, 1 at 2.08 and 1 at 2.12 Å)", "O2": "1 Ni at 1.89 Å, 3 Cu (1 at 1.97, 1 at 2.02 and 1 at 2.17 Å) and 2 Li at 2.15 and 2.21 Å", "O3": "2 Cu at 1.89 and 2.10 Å, 1 Ni at 1.90 Å and 3 Li (1 at 2.09 and 2 at 2.12 Å)", "O4": "2 Ni at 1.86 and 1.90 Å and 4 Li (2 at 2.02, 1 at 2.07 and 1 at 2.23 Å)", "O5": "1 Ni at 1.90 Å, 3 Cu (1 at 1.99, 1 at 2.01 and 1 at 2.36 Å) and 2 Li at 2.04 and 2.12 Å"}, "shortest_distances_of_other_pairs_Å": {"Li–Li": 2.71, "Ni–Ni": 2.77, "Li–Ni": 2.8, "Cu–Ni": 2.82, "Li–Cu": 2.84, "Cu–Cu": 2.89}, "lowest_mixture_of_other_formulas": [{"formula": "LiCuO2", "space_group": "P2_1/c", "share_of_atoms": 0.6, "formation_energy_eV_per_atom": -1.354, "structure_is_from": "OQMD"}, {"formula": "Li2NiO3", "space_group": "C2/m", "share_of_atoms": 0.3, "formation_energy_eV_per_atom": -1.604, "structure_is_from": "the Materials Project"}, {"formula": "NiO", "space_group": "Fm-3m", "share_of_atoms": 0.1, "formation_energy_eV_per_atom": -1.234, "structure_is_from": "the Materials Project"}], "energy_above_that_mixture_meV_per_atom": 51}, "notes_on_the_results": {"notes": ["The states at the Fermi level are averaged over about 0.1 eV. Its bands overlap so little that this average may be what gives it most of them, so they and the Sommerfeld coefficient are only rough.", "Through its 6 O, Li1 shares edges with 6 Li, 2 Cu and 4 Ni, and corners with 4 Li (Li–O–Li 170 to 171°) and 2 Cu. Through its 6 O, Li2 shares edges with 5 Li, 5 Cu and 2 Ni, and corners with 1 Li (Li–O–Li 171°), 2 Cu and 3 Ni. Through its 6 O, Li3 shares edges with 7 Li, 2 Cu and 3 Ni, and corners with 1 Li (Li–O–Li 170°), 3 Cu and 2 Ni. Through its 6 O, Cu1 shares edges with 6 Li, 4 Cu and 2 Ni, and corners with 2 Li, 2 Cu (Cu–O–Cu 173°) and 2 Ni. Through its 6 O, Cu2 shares edges with 5 Li, 4 Cu and 3 Ni, and corners with 5 Li and 1 Cu (Cu–O–Cu 173°). Through its 6 O, Ni shares edges with 7 Li, 4 Cu and 1 Ni, and corners with 5 Li and 1 Cu.", "Occupations of the d shells' natural orbitals, out of 1 for each spin, with U = 2.4 eV on Ni: Ni, majority 1.00 × 2, 0.99, 0.62, 0.54 and minority 1.00 × 3, 0.50, 0.48.", "It has no gap, as the valence and conduction bands overlap, by at least 0.03 eV.", "The crystal comes out as a metal with its U, which suits insulators: a U favours moments, and an order of charges or orbitals that would open a gap can be missed."]}, "run_times": {"relaxation_and_ground_state": ["The learned potential PET-OMat, first guess at the structure, which DFT may not use (20 atoms): 10 s on 4 vCPUs (Intel Xeon).", "r²SCAN+U single point, 25 runs: from 6 s (20 atoms, 60 k-points, spin-polarised) to 69 s (40 atoms, 288 k-points, spin-polarised) on 16 vCPUs (AMD EPYC), summing to 7.6 min.", "r²SCAN+U relaxation, 7 runs (spin-polarised): from 20 s (20 atoms, 270 k-points, 2 steps) to 2.6 min (40 atoms, 288 k-points, 8 steps) on 16 vCPUs (AMD EPYC), summing to 9.7 min.", "r²SCAN+U single point, 7 runs (spin-polarised): from 26 s (20 atoms, 192 k-points, light settings) to 1.8 min (40 atoms, 120 k-points, light settings) on 16 vCPUs (AMD EPYC), summing to 8.0 min.", "r²SCAN+U search for the lowest filling of the orbitals (20 atoms, 18 k-points, spin-polarised, light settings): 22 s on 4 vCPUs (AMD EPYC).", "r²SCAN+U single point with band energies, 3 runs (40 atoms, 288 k-points, spin-polarised): from 60 s (bands at 45 k-points) to 2.2 min (bands at 364 k-points) on 16 vCPUs (AMD EPYC), summing to 4.4 min.", "Together these used 8.0 vCPU-hours."]}}